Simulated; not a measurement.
{"material": "W on InAs(001)", "family": "semiconductors under one contact", "design": {"semiconductor": "InAs", "face": "(001)", "contact": "W"}, "name": "W on InAs(001)", "semiconductor": "InAs", "semiconductor_face": "(001)", "contact": "W", "contact_structure": "bcc", "contact_space_group": "Im-3m", "spin": "none, so any magnetic order is left out", "terminating_element": null, "segregated_element": null, "method": "Periodic cells of alternating semiconductor and contact, each with two interfaces and its own orientation of the contact, which takes the strain. The learned potential PET-MAD chose each cell's endings and arrangement. Our DFT code then relaxed all but the semiconductor's middle in r²SCAN (PAW, 480 eV). A barrier joins r²SCAN's Fermi level to the bulk's HSE06 band edges through the electrostatic potential in that middle, with spin–orbit coupling in the valence edge. It and the interface energy are means of the cell's two interfaces. The interface energy is against the bulk semiconductor and the strained contact, whose strain energy is the learned potential's, at the chemical potentials given, which are in the middle of any range that is left free, and against the pure element for any added atoms. That with no reservoir has each cell at the potentials that favour it least, of those that the two crystals allow. A relaxation has settled once its forces are under 0.12 eV/Å and the next step promises under 0.03 eV, or once they are under 0.35 eV/Å and two steps have gained under 0.03 eV.", "check_against_measurements": {"summary": "The calculated electron barriers were compared with 84 published values, for cleanly laid metals and a few silicides on 16 semiconductors, and their difference between two semiconductors under one contact was 0.42 eV off (root mean square), or 0.38 eV without two partly finished cases. Diamond, SiC, GaN and ZnO were then set aside, as their barriers had been 0.6 to 1.2 eV off in separate checks of changing the contact, and on the other eleven it was 0.30 eV off, against 0.58 eV for predicting none, with barriers that were 0.16 eV too low on average, and nearly 0.4 eV on ZnS, ZnTe and CdTe. The difference between two contacts on one III–V crystal was worse than predicting none, and so was that between two nitrides or other such compounds on Si or Ge. On Ge, counting a later comparison, six of the seven contacts that were calculated under 0.35 eV measure 0.49 to 0.60. The ordered alloys, InAs, GaSb, AlSb, AlP, BP, BAs, BeTe, CdSe, the polar faces of CdS, compound contacts on any of these but Si and Ge, hole barriers, interface energies and the effect of changing the face are unchecked.", "properties": {"electron barrier": {"bar": "missed, with an error in a change of 0.42 eV, against a bar of 0.40 and 1.50 for predicting no change, once two partly finished cases are counted", "least_change_taken_as_resolved": "0.45 eV"}}, "failed": {"a barrier's change between two contacts on one III–V crystal": "an error in a change of 0.22 eV, against a bar of 0.40 and 0.17 for predicting no change", "a barrier's change between two nitrides or other such compounds on Si or Ge": "an error in a change of 0.36 eV, against a bar of 0.40 and 0.26 for predicting no change"}}, "notes": ["arsenic's chemical potential is against its layers as r²SCAN relaxed them, which lie much further apart than in grey arsenic", "every interface is clean and at 0 K; the search lets the outer 3 to 4 Å of each crystal mix, which for a reactive metal can take up most or all of the contact, as that may be only 11 Å thick", "the search is short and can miss the lowest arrangement, and the barriers have no image lowering or band bending", "the k-mesh is shifted to leave out the zone's centre, so states at a band's very edge aren't sampled; a negative barrier means that the Fermi level lies in the band, and its size is rough", "VASP supplied the band edges' small steps from the k-mesh to the true extrema, and the spin–orbit shift"], "caution": "Some of these results are doubtful; see the notes after them.", "electron_barrier_eV": -0.42, "hole_barrier_eV": 0.66, "hse06_band_gap_eV": 0.25, "interface_energy_J_per_m2": 1.74, "interface_energy_with_no_reservoir_J_per_m2": 1.92, "values_are": "means over the cells", "cells_without_a_result": 0, "barrier_standard_error_eV": 0.12, "barrier_standard_error_is": "from these cells' scatter", "chemical_potentials_against_the_elements_eV": {"In": -0.39, "As": -0.39, "W": 0.0}, "cells": [{"contact_face": "(100)", "contact_strains_percent": [1.6, 1.6], "area_angstrom2": 93.3, "formula": "As49In40W81", "electron_barrier_eV": -0.3, "hole_barrier_eV": 0.55, "interface_energy_J_per_m2": 1.76, "k_mesh": [4, 4, 1], "largest_force_eV_per_angstrom": 0.052, "relaxation_settled": true, "thickest_mixed_layer_angstrom": 0.0, "contact_atoms": 81, "contact_atoms_over_3.6_angstrom_from_the_semiconductors": 45, "structure_from_the_learned_potential": {"lattice_angstrom": [[4.319, 8.638, 0.0], [-8.638, 4.319, 0.0], [2.826, 1.438, 39.873]], "species": ["W", "W", "W", "W", "W", "W", "W", "W", "W", "W", "W", "W", "W", "W", "W", "W", "W", "W", "W", "W", "W", "W", "W", "W", "W", "W", "W", "As", "As", "As", "As", "As", "As", "As", "In", "In", "In", "In", "In", "As", "As", "As", "As", "As", "In", "In", "In", "In", "In", "As", "As", "As", "As", "As", "In", "In", "In", "In", "In", "As", "As", "As", "As", "As", "In", "In", "In", "In", "In", "As", "As", "As", "As", "As", "In", "In", "In", "In", "In", "As", "As", "As", "As", "As", "In", "In", "In", "In", "In", "As", "As", "As", "As", "As", "In", "In", "In", "In", "In", "As", "As", "As", "As", "As", "In", "In", "In", "In", "In", "As", "As", "As", "As", "As", "As", "As", "W", "W", "W", "W", "W", "W", "W", "W", "W", "W", "W", "W", "W", "W", "W", "W", "W", "W", "W", "W", "W", "W", "W", "W", "W", "W", "W", "W", "W", "W", "W", "W", "W", "W", "W", "W", "W", "W", "W", "W", "W", "W", "W", "W", "W", "W", "W", "W", "W", "W", "W", "W", "W", "W"], "cartesian_positions_angstrom": [[-5.749, 3.614, -17.577], [-2.875, 9.368, -17.575], [-4.312, 6.491, -17.573], [0.006, 0.736, -17.564], [0.009, 7.928, -17.563], [-1.431, 5.051, -17.554], [1.446, 3.612, -17.556], [-2.869, 2.175, -17.544], [2.883, 6.489, -17.544], [-0.711, 10.104, -16.025], [-3.592, 11.522, -16.024], [-3.594, 4.335, -16.02], [-5.027, 8.651, -16.022], [2.167, 8.653, -16.003], [-0.716, 2.899, -16.0], [0.733, 5.767, -16.0], [-2.162, 7.208, -15.982], [-6.461, 5.778, -15.982], [-5.745, 3.589, -14.508], [-2.88, 9.401, -14.508], [-4.316, 6.492, -14.47], [-1.454, 5.036, -14.457], [1.463, 3.634, -14.463], [0.019, 0.71, -14.452], [-0.006, 7.963, -14.451], [-2.891, 2.191, -14.368], [2.904, 6.48, -14.37], [2.167, 8.654, -13.258], [-4.971, 8.6, -13.209], [-3.655, 4.388, -13.204], [0.624, 5.796, -13.184], [-0.615, 2.874, -13.18], [-0.745, 10.081, -13.142], [-3.562, 11.546, -13.143], [-6.466, 5.814, -12.384], [-2.16, 7.167, -12.4], [2.425, 6.251, -11.162], [-2.413, 2.38, -11.155], [-2.161, 10.797, -10.818], [-2.162, 4.686, -9.996], [-6.482, 8.266, -10.002], [2.163, 8.632, -9.949], [-6.412, 4.577, -9.912], [-2.226, 8.376, -9.919], [-0.004, 4.312, -8.48], [-4.2, 4.378, -8.374], [-0.015, 8.565, -8.379], [-4.442, 8.564, -8.38], [-8.624, 4.382, -8.373], [-0.01, 10.79, -6.929], [-4.318, 6.473, -6.812], [-4.307, 10.79, -6.931], [-0.005, 2.203, -6.871], [0.007, 6.424, -6.874], [2.16, 6.478, -5.344], [-2.16, 2.16, -5.344], [-2.16, 6.478, -5.344], [-2.16, 10.797, -5.344], [-6.478, 6.478, -5.344], [2.16, 8.638, -3.818], [-2.16, 4.319, -3.818], [-2.16, 8.638, -3.818], [-6.478, 4.319, -3.818], [2.16, 4.319, -3.818], [-4.319, 8.638, -2.29], [0.0, 0.0, -2.29], [0.0, 4.319, -2.29], [0.0, 8.638, -2.29], [-4.319, 4.319, -2.29], [-4.319, 10.797, -0.764], [0.0, 2.16, -0.764], [0.0, 6.478, -0.764], [-4.319, 2.16, -0.764], [-4.319, 6.478, -0.764], [-2.16, 6.478, 0.764], [-2.16, 10.797, 0.764], [-6.478, 6.478, 0.764], [2.16, 6.478, 0.764], [-2.16, 2.16, 0.764], [-2.16, 8.638, 2.29], [-6.478, 4.319, 2.29], [2.16, 4.319, 2.29], [2.16, 8.638, 2.29], [-2.16, 4.319, 2.29], [0.0, 4.319, 3.818], [0.0, 8.638, 3.818], [-4.319, 4.319, 3.818], [-4.319, 8.638, 3.818], [4.319, 8.638, 3.818], [0.0, 6.478, 5.344], [-4.319, 2.16, 5.344], [-4.319, 6.478, 5.344], [-4.319, 10.797, 5.344], [0.0, 2.16, 5.344], [-6.448, 6.467, 6.85], [2.126, 6.505, 6.85], [-2.194, 2.29, 6.848], [-2.158, 6.484, 6.907], [-2.122, 10.675, 6.856], [-2.524, 4.335, 8.451], [-1.815, 8.628, 8.468], [-6.487, 8.643, 8.417], [-6.252, 4.257, 8.392], [1.899, 8.713, 8.387], [-0.022, 0.004, 9.316], [-0.234, 4.086, 9.633], [-4.114, 8.896, 9.641], [0.639, 8.654, 10.855], [-5.049, 4.313, 10.878], [-3.666, 7.099, 11.661], [-0.741, 5.867, 11.661], [3.547, 7.234, 11.625], [-7.951, 5.738, 11.622], [-2.15, 10.146, 11.681], [-2.255, 2.827, 11.676], [-6.521, 8.646, 11.74], [-4.348, 9.384, 12.853], [-0.058, 3.59, 12.855], [-1.504, 7.943, 12.945], [-2.9, 5.026, 12.942], [-5.83, 6.475, 12.936], [1.425, 6.501, 12.931], [-0.038, 10.801, 12.949], [-2.951, 12.236, 12.992], [-1.456, 0.735, 12.988], [0.674, 8.655, 14.466], [-5.077, 4.317, 14.467], [-3.636, 7.211, 14.484], [-0.767, 5.763, 14.483], [-2.198, 10.089, 14.502], [-2.204, 2.883, 14.502], [-6.521, 8.648, 14.487], [-5.07, 11.524, 14.51], [0.666, 1.448, 14.509], [-4.361, 9.362, 16.028], [-1.485, 7.924, 16.039], [-2.924, 5.047, 16.038], [-0.047, 3.61, 16.028], [1.392, 6.484, 16.048], [-5.8, 6.486, 16.049], [-0.045, 10.804, 16.056], [2.833, 9.367, 16.06], [-2.922, 12.242, 16.061], [-6.523, 8.646, 17.607], [-3.645, 7.205, 17.605], [-0.763, 5.768, 17.604], [-7.96, 5.768, 17.613], [-5.083, 4.329, 17.604], [-2.205, 2.889, 17.614], [-5.086, 11.523, 17.613], [-2.204, 10.083, 17.614], [0.675, 8.643, 17.605], [-0.044, 3.608, 19.179], [-5.805, 6.489, 19.178], [-2.924, 5.048, 19.174], [2.835, 9.366, 19.181], [-2.926, 12.246, 19.184], [-0.045, 10.806, 19.179], [1.395, 6.486, 19.181], [-4.366, 9.366, 19.177], [-1.485, 7.926, 19.174], [-2.203, 2.887, 20.747], [-7.964, 5.769, 20.752], [-5.086, 4.332, 20.745], [0.677, 8.647, 20.753], [-5.086, 11.528, 20.753], [-2.207, 10.086, 20.743], [-0.764, 5.769, 20.741], [-6.523, 8.647, 20.751], [-3.647, 7.209, 20.752]]}, "structure_relaxed_in_r2scan": {"lattice_angstrom": [[4.319, 8.638, 0.0], [-8.638, 4.319, 0.0], [2.83, 1.436, 39.835]], "species": ["W", "W", "W", "W", "W", "W", "W", "W", "W", "W", "W", "W", "W", "W", "W", "W", "W", "W", "W", "W", "W", "W", "W", "W", "W", "W", "W", "As", "As", "As", "As", "As", "As", "As", "In", "In", "In", "In", "In", "As", "As", "As", "As", "As", "In", "In", "In", "In", "In", "As", "As", "As", "As", "As", "In", "In", "In", "In", "In", "As", "As", "As", "As", "As", "In", "In", "In", "In", "In", "As", "As", "As", "As", "As", "In", "In", "In", "In", "In", "As", "As", "As", "As", "As", "In", "In", "In", "In", "In", "As", "As", "As", "As", "As", "In", "In", "In", "In", "In", "As", "As", "As", "As", "As", "In", "In", "In", "In", "In", "As", "As", "As", "As", "As", "As", "As", "W", "W", "W", "W", "W", "W", "W", "W", "W", "W", "W", "W", "W", "W", "W", "W", "W", "W", "W", "W", "W", "W", "W", "W", "W", "W", "W", "W", "W", "W", "W", "W", "W", "W", "W", "W", "W", "W", "W", "W", "W", "W", "W", "W", "W", "W", "W", "W", "W", "W", "W", "W", "W", "W"], "cartesian_positions_angstrom": [[-5.747, 3.619, -17.561], [-2.877, 9.369, -17.558], [-4.312, 6.493, -17.557], [0.006, 0.739, -17.543], [0.006, 7.931, -17.537], [-1.432, 5.05, -17.539], [1.447, 3.615, -17.537], [-2.869, 2.177, -17.526], [2.882, 6.492, -17.526], [-0.709, 10.108, -15.998], [-3.594, 11.521, -16.0], [-3.595, 4.324, -15.992], [-5.029, 8.665, -15.991], [2.168, 8.656, -15.975], [-0.715, 2.895, -15.977], [0.73, 5.776, -15.973], [-2.176, 7.208, -15.969], [-6.451, 5.777, -15.973], [-5.738, 3.57, -14.5], [-2.886, 9.42, -14.507], [-4.321, 6.493, -14.488], [-1.459, 4.999, -14.473], [1.477, 3.666, -14.473], [0.04, 0.706, -14.465], [-0.02, 7.968, -14.46], [-2.887, 2.19, -14.352], [2.904, 6.478, -14.352], [2.166, 8.652, -13.202], [-4.965, 8.604, -13.142], [-3.657, 4.388, -13.146], [0.604, 5.828, -13.126], [-0.583, 2.838, -13.123], [-0.728, 10.051, -13.071], [-3.575, 11.583, -13.076], [-6.416, 5.883, -12.392], [-2.194, 7.131, -12.437], [2.516, 6.316, -11.187], [-2.509, 2.33, -11.19], [-2.16, 10.794, -10.768], [-2.154, 4.684, -10.048], [-6.491, 8.276, -10.052], [2.159, 8.641, -9.873], [-6.428, 4.6, -9.929], [-2.212, 8.344, -9.942], [-0.005, 4.313, -8.526], [-4.185, 4.387, -8.415], [-0.021, 8.564, -8.355], [-4.455, 8.559, -8.421], [-8.621, 4.384, -8.349], [-0.013, 10.811, -6.918], [-4.319, 6.476, -6.821], [-4.307, 10.773, -6.919], [-0.002, 2.223, -6.861], [0.002, 6.408, -6.863], [2.16, 6.478, -5.344], [-2.16, 2.16, -5.344], [-2.16, 6.478, -5.344], [-2.16, 10.797, -5.344], [-6.478, 6.478, -5.344], [2.16, 8.638, -3.818], [-2.16, 4.319, -3.818], [-2.16, 8.638, -3.818], [-6.478, 4.319, -3.818], [2.16, 4.319, -3.818], [-4.319, 8.638, -2.29], [0.0, 0.0, -2.29], [0.0, 4.319, -2.29], [0.0, 8.638, -2.29], [-4.319, 4.319, -2.29], [-4.319, 10.797, -0.764], [0.0, 2.16, -0.764], [0.0, 6.478, -0.764], [-4.319, 2.16, -0.764], [-4.319, 6.478, -0.764], [-2.16, 6.478, 0.764], [-2.16, 10.797, 0.764], [-6.478, 6.478, 0.764], [2.16, 6.478, 0.764], [-2.16, 2.16, 0.764], [-2.16, 8.638, 2.29], [-6.478, 4.319, 2.29], [2.16, 4.319, 2.29], [2.16, 8.638, 2.29], [-2.16, 4.319, 2.29], [0.0, 4.319, 3.818], [0.0, 8.638, 3.818], [-4.319, 4.319, 3.818], [-4.319, 8.638, 3.818], [4.319, 8.638, 3.818], [0.0, 6.478, 5.344], [-4.319, 2.16, 5.344], [-4.319, 6.478, 5.344], [-4.319, 10.797, 5.344], [0.0, 2.16, 5.344], [-6.446, 6.46, 6.859], [2.126, 6.499, 6.856], [-2.196, 2.298, 6.88], [-2.158, 6.475, 6.946], [-2.12, 10.659, 6.886], [-2.527, 4.335, 8.495], [-1.82, 8.618, 8.509], [-6.494, 8.639, 8.376], [-6.208, 4.259, 8.422], [1.872, 8.699, 8.408], [-0.014, 0.005, 9.262], [-0.199, 3.982, 9.677], [-4.161, 8.979, 9.678], [0.576, 8.702, 10.878], [-5.016, 4.275, 10.929], [-3.703, 7.068, 11.618], [-0.707, 5.899, 11.619], [3.511, 7.222, 11.565], [-7.919, 5.758, 11.554], [-2.153, 10.148, 11.638], [-2.25, 2.824, 11.63], [-6.52, 8.65, 11.691], [-4.349, 9.382, 12.845], [-0.056, 3.596, 12.846], [-1.532, 7.954, 12.973], [-2.873, 5.017, 12.961], [-5.84, 6.46, 12.951], [1.429, 6.52, 12.951], [-0.042, 10.804, 12.973], [-2.971, 12.235, 12.988], [-1.436, 0.743, 12.99], [0.67, 8.668, 14.461], [-5.076, 4.309, 14.459], [-3.644, 7.212, 14.463], [-0.765, 5.765, 14.465], [-2.212, 10.092, 14.482], [-2.192, 2.884, 14.48], [-6.524, 8.649, 14.466], [-5.07, 11.523, 14.488], [0.661, 1.452, 14.491], [-4.36, 9.363, 16.017], [-1.484, 7.928, 16.028], [-2.92, 5.049, 16.028], [-0.046, 3.615, 16.017], [1.394, 6.489, 16.031], [-5.8, 6.489, 16.031], [-0.044, 10.807, 16.045], [2.833, 9.372, 16.051], [-2.919, 12.242, 16.048], [-6.522, 8.648, 17.588], [-3.644, 7.209, 17.583], [-0.764, 5.77, 17.582], [-7.958, 5.772, 17.594], [-5.081, 4.332, 17.591], [-2.198, 2.892, 17.597], [-5.086, 11.525, 17.594], [-2.206, 10.086, 17.596], [0.673, 8.645, 17.593], [-0.038, 3.608, 19.164], [-5.804, 6.487, 19.162], [-2.923, 5.05, 19.156], [2.838, 9.371, 19.17], [-2.925, 12.251, 19.17], [-0.044, 10.808, 19.164], [1.4, 6.49, 19.164], [-4.366, 9.367, 19.162], [-1.482, 7.929, 19.154], [-2.198, 2.885, 20.734], [-7.961, 5.77, 20.74], [-5.085, 4.334, 20.733], [0.68, 8.646, 20.734], [-5.082, 11.53, 20.743], [-2.204, 10.094, 20.729], [-0.758, 5.766, 20.726], [-6.519, 8.648, 20.74], [-3.646, 7.212, 20.731]]}}, {"contact_face": "(110)", "contact_strains_percent": [2.2, -3.6], "area_angstrom2": 56.0, "formula": "As26In25W48", "electron_barrier_eV": -0.53, "hole_barrier_eV": 0.78, "interface_energy_J_per_m2": 1.72, "k_mesh": [6, 4, 1], "largest_force_eV_per_angstrom": 0.045, "relaxation_settled": true, "thickest_mixed_layer_angstrom": 0.0, "contact_atoms": 48, "contact_atoms_over_3.6_angstrom_from_the_semiconductors": 32, "structure_from_the_learned_potential": {"lattice_angstrom": [[4.319, 4.319, 0.0], [-8.638, 4.319, 0.0], [-0.028, -2.255, 38.625]], "species": ["W", "W", "W", "W", "W", "W", "W", "W", "W", "W", "W", "W", "W", "W", "W", "W", "As", "As", "As", "As", "In", "In", "In", "In", "In", "As", "As", "As", "In", "In", "In", "As", "As", "As", "In", "In", "In", "As", "As", "As", "In", "In", "In", "As", "As", "As", "In", "In", "In", "As", "As", "As", "In", "In", "In", "As", "As", "As", "In", "In", "In", "In", "In", "As", "As", "As", "As", "W", "W", "W", "W", "W", "W", "W", "W", "W", "W", "W", "W", "W", "W", "W", "W", "W", "W", "W", "W", "W", "W", "W", "W", "W", "W", "W", "W", "W", "W", "W", "W"], "cartesian_positions_angstrom": [[-3.266, 3.342, -15.206], [-1.103, 5.504, -15.207], [1.588, 4.974, -15.171], [-5.955, 3.876, -15.171], [2.134, 2.266, -15.162], [-0.025, 0.107, -15.161], [-3.803, 6.041, -15.153], [-0.564, 2.808, -15.152], [-2.186, 4.426, -13.002], [-4.349, 2.264, -12.982], [3.179, 3.379, -12.982], [1.092, 1.158, -12.98], [-2.734, 7.114, -12.874], [-1.642, 1.739, -12.869], [-4.876, 4.953, -12.847], [0.504, 3.894, -12.841], [-3.374, 3.474, -10.992], [-0.975, 5.339, -10.988], [-4.401, 6.652, -10.883], [0.041, 2.2, -10.871], [2.343, 4.455, -10.41], [-6.679, 4.421, -10.408], [-4.558, 4.242, -8.513], [0.211, 4.348, -8.53], [4.302, 4.3, -8.211], [-4.308, 6.363, -6.892], [-0.007, 2.241, -6.886], [-0.004, 6.456, -6.93], [-2.16, 2.16, -5.344], [-2.16, 6.478, -5.344], [2.16, 2.16, -5.344], [-2.16, 4.319, -3.818], [-6.478, 4.319, -3.818], [2.16, 4.319, -3.818], [-4.319, 8.638, -2.29], [0.0, 4.319, -2.29], [-4.319, 4.319, -2.29], [0.0, 2.16, -0.764], [-4.319, 2.16, -0.764], [-4.319, 6.478, -0.764], [-2.16, 6.478, 0.764], [-6.478, 6.478, 0.764], [-2.16, 2.16, 0.764], [-6.478, 4.319, 2.29], [2.16, 4.319, 2.29], [-2.16, 4.319, 2.29], [0.0, 4.319, 3.818], [-4.319, 4.319, 3.818], [0.0, 0.0, 3.818], [-4.319, 2.16, 5.344], [-4.319, 6.478, 5.344], [0.0, 2.16, 5.344], [-6.464, 6.456, 6.852], [-2.159, 2.166, 6.844], [-2.175, 6.513, 6.852], [-2.252, 4.341, 8.383], [2.261, 4.307, 8.386], [-6.473, 4.325, 8.457], [0.006, 4.348, 9.705], [0.043, 0.251, 10.022], [-4.351, 4.093, 10.032], [-0.042, 2.372, 11.918], [-0.067, 6.29, 11.928], [-2.146, 4.273, 12.389], [2.042, 4.383, 12.395], [-5.276, 5.264, 12.502], [-3.453, 7.715, 12.503], [-3.833, 3.799, 14.359], [-0.58, 0.543, 14.358], [-1.68, 5.945, 14.391], [1.582, 2.719, 14.391], [-6.524, 4.331, 14.494], [-1.098, 3.216, 14.498], [1.003, 5.444, 14.499], [-4.366, 6.491, 14.511], [-2.75, 4.869, 16.67], [2.654, 3.79, 16.67], [-2.207, 2.17, 16.681], [-0.048, 4.329, 16.681], [0.5, 1.622, 16.688], [-4.915, 2.716, 16.69], [-5.448, 5.407, 16.72], [-3.286, 7.57, 16.721], [1.03, 5.405, 18.938], [-0.593, 0.551, 18.938], [-1.132, 3.249, 18.937], [-1.668, 5.945, 18.941], [-6.529, 4.328, 18.952], [1.567, 2.71, 18.94], [-3.828, 3.785, 18.938], [-4.37, 6.487, 18.95], [-2.211, 2.168, 21.192], [0.491, 1.626, 21.203], [-0.052, 4.328, 21.19], [-4.913, 2.711, 21.204], [-5.449, 5.406, 21.206], [2.65, 3.786, 21.203], [-2.754, 4.87, 21.203], [-3.293, 7.569, 21.207]]}, "structure_relaxed_in_r2scan": {"lattice_angstrom": [[4.319, 4.319, 0.0], [-8.638, 4.319, 0.0], [-0.022, -2.247, 38.782]], "species": ["W", "W", "W", "W", "W", "W", "W", "W", "W", "W", "W", "W", "W", "W", "W", "W", "As", "As", "As", "As", "In", "In", "In", "In", "In", "As", "As", "As", "In", "In", "In", "As", "As", "As", "In", "In", "In", "As", "As", "As", "In", "In", "In", "As", "As", "As", "In", "In", "In", "As", "As", "As", "In", "In", "In", "As", "As", "As", "In", "In", "In", "In", "In", "As", "As", "As", "As", "W", "W", "W", "W", "W", "W", "W", "W", "W", "W", "W", "W", "W", "W", "W", "W", "W", "W", "W", "W", "W", "W", "W", "W", "W", "W", "W", "W", "W", "W", "W", "W"], "cartesian_positions_angstrom": [[-3.258, 3.332, -15.275], [-1.101, 5.496, -15.275], [1.592, 4.967, -15.257], [-5.951, 3.863, -15.256], [2.138, 2.256, -15.252], [-0.02, 0.097, -15.237], [-3.804, 6.032, -15.231], [-0.556, 2.798, -15.229], [-2.183, 4.416, -13.068], [-4.34, 2.254, -13.045], [3.192, 3.36, -13.042], [1.092, 1.151, -13.038], [-2.734, 7.102, -12.938], [-1.626, 1.728, -12.934], [-4.878, 4.943, -12.972], [0.517, 3.883, -12.965], [-3.283, 3.374, -11.038], [-1.07, 5.446, -11.036], [-4.424, 6.575, -10.956], [0.066, 2.26, -10.947], [2.293, 4.464, -10.523], [-6.631, 4.365, -10.52], [-4.678, 4.271, -8.468], [0.364, 4.346, -8.462], [4.315, 4.32, -8.364], [-4.31, 6.415, -6.888], [-0.007, 2.219, -6.873], [-0.003, 6.473, -6.894], [-2.16, 2.16, -5.344], [-2.16, 6.478, -5.344], [2.16, 2.16, -5.344], [-2.16, 4.319, -3.818], [-6.478, 4.319, -3.818], [2.16, 4.319, -3.818], [-4.319, 8.638, -2.29], [0.0, 4.319, -2.29], [-4.319, 4.319, -2.29], [0.0, 2.16, -0.764], [-4.319, 2.16, -0.764], [-4.319, 6.478, -0.764], [-2.16, 6.478, 0.764], [-6.478, 6.478, 0.764], [-2.16, 2.16, 0.764], [-6.478, 4.319, 2.29], [2.16, 4.319, 2.29], [-2.16, 4.319, 2.29], [0.0, 4.319, 3.818], [-4.319, 4.319, 3.818], [0.0, 0.0, 3.818], [-4.319, 2.16, 5.344], [-4.319, 6.478, 5.344], [0.0, 2.16, 5.344], [-6.463, 6.477, 6.866], [-2.16, 2.157, 6.868], [-2.176, 6.486, 6.866], [-2.223, 4.329, 8.398], [2.219, 4.31, 8.408], [-6.478, 4.323, 8.412], [-0.005, 4.322, 9.884], [0.042, 0.36, 9.98], [-4.356, 3.962, 9.979], [-0.01, 2.299, 12.042], [-0.075, 6.348, 12.043], [-2.185, 4.252, 12.464], [2.1, 4.402, 12.467], [-5.354, 5.347, 12.553], [-3.363, 7.624, 12.553], [-3.841, 3.802, 14.479], [-0.559, 0.533, 14.481], [-1.664, 5.917, 14.449], [1.583, 2.735, 14.448], [-6.519, 4.326, 14.548], [-1.097, 3.209, 14.559], [1.015, 5.443, 14.56], [-4.36, 6.488, 14.597], [-2.735, 4.865, 16.745], [2.652, 3.789, 16.745], [-2.201, 2.168, 16.766], [-0.042, 4.327, 16.75], [0.511, 1.616, 16.767], [-4.913, 2.719, 16.767], [-5.45, 5.412, 16.789], [-3.271, 7.56, 16.789], [1.039, 5.403, 19.012], [-0.583, 0.55, 19.016], [-1.122, 3.251, 19.011], [-1.664, 5.946, 19.019], [-6.52, 4.327, 19.037], [1.581, 2.707, 19.019], [-3.819, 3.785, 19.016], [-4.361, 6.487, 19.021], [-2.201, 2.167, 21.27], [0.494, 1.628, 21.279], [-0.042, 4.327, 21.262], [-4.897, 2.707, 21.279], [-5.436, 5.402, 21.284], [2.661, 3.785, 21.277], [-2.744, 4.869, 21.277], [-3.286, 7.571, 21.285]]}}], "notes_on_the_results": {"notes": ["in cell 1 the two interfaces together are rich in the semiconductor's anions, as the search could choose among a face's endings and add atoms; a real contact with fewer to draw on could have another barrier", "at electron barriers under 0.11 eV the Fermi level is inside r²SCAN's own conduction band, whose electrons may hold the barrier up", "the search could add or remove atoms at the chemical potentials given, as if from a reservoir, and the interface energy includes what that gained; had the two crystals been their only source, with pure elements left over, the same cells would give 1.92 J/m², or less if those elements reacted in turn"]}, "run_times": ["structure search with the learned potential PET-MAD, 5 runs (64 to 170 atoms): 495 to 1,024 s each on 16 vCPUs (AMD EPYC).", "r²SCAN relaxation in our DFT code, 2 runs (99 to 170 atoms): 227 to 457 s each on 16 vCPUs (AMD EPYC).", "r²SCAN single point in our DFT code (170 atoms): 1,282 s on 60 vCPUs (AMD EPYC).", "r²SCAN single point in our DFT code (99 atoms): 307 s on 16 vCPUs (AMD EPYC)."]}